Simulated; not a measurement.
{"formula": "CsAg3ZrSe4", "space_group": "P-43m", "property": "spin–orbit splittings at the band edges", "method": {"name": "r²SCAN with spin–orbit coupling", "program": "dft", "known_error": "In our tests on 11 semiconductors with no atom heavier than tellurium, r²SCAN's split-off energies were typically 5% under the measured ones (in Carrier and Wei, arXiv:cond-mat/0403409), while its gaps are usually too narrow, and its spin splittings have had only one test against measurement (Sakano et al., arXiv:1205.3005)."}, "notes": ["The bands, and so the gap, were made self-consistent with spin–orbit coupling, with no atom moved.", "The remaining notes are on the crystal's structure and ground state.", "r²SCAN+rVV10 puts Cu's and Ag's filled d levels too high, so such a compound's gap is typically 0.6 to 1.1 eV too narrow, and can close."], "values": {"r²SCAN_gap_without_the_coupling_eV": 1.49, "r²SCAN_gap_with_the_coupling_eV": 1.47, "valence_top_at": "R", "conduction_bottom_at": "Γ", "valence_split_off_energy_eV": 0.052, "valence_spin_splitting_meV": 0, "conduction_spin_splitting_meV": 0, "conduction_spin_splitting_coefficient_α_eV_Å": "under 0.05"}, "structure": {"cell": {"a": 6.627}, "sites": [["Cs", "1a", 0, 0, 0], ["Ag", "3c", 0, 0.5, 0.5], ["Zr", "1b", 0.5, 0.5, 0.5], ["Se", "4e", 0.2813, 0.2813, 0.2813]], "relaxed_in": "r²SCAN+rVV10", "starting_structure": "a calculated one from the Open Quantum Materials Database"}, "ground_state": {"method": "r²SCAN+rVV10", "program": "dft", "energy_above_hull_meV_per_atom": 134, "magnetic_order": "none"}, "notes_on_the_results": {"notes": ["Without the coupling, the valence edge at R is a threefold level. With it, the edge there is fourfold, counting spins, and a twofold level lies 52 meV lower, which is the split-off energy.", "Without the coupling, the conduction edge isn't a threefold level that lies clear of the other bands, so it gets no split-off energy.", "Spins at the valence edge: the band's two branches lie within 1 meV of each other. At R the level is fourfold, or nearly, so no one linear coefficient describes it.", "Spins at the conduction edge: the band's two branches lie within 1 meV of each other. Near Γ they have no splitting that is linear in k, or one with a coefficient under 0.05 eV Å."]}, "run_times": {"this_property": ["r²SCAN single point, 2 runs (9 atoms): 15 s (128 k-points) and 24 s (32 k-points) on 4 vCPUs (Intel Xeon).", "r²SCAN single point with band energies, 2 runs (9 atoms, 32 k-points): 14 s (bands at 19 k-points) and 16 s (bands at 4 k-points) on 4 vCPUs (Intel Xeon).", "r²SCAN+SOC single point with band energies (9 atoms, 32 k-points, with a search for the band edges over many further k-points): 35 s on 16 vCPUs (Intel Xeon).", "Together these used 14 vCPU-minutes."]}}